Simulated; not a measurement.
{"formula": "Ba2Pd3AgIn4", "space_group": "P-4m2", "property": "plasma frequency and Fermi velocity", "method": {"name": "r²SCAN", "program": "The DFT code and BoltzTraP2 26.3.1", "known_error": "In our tests on 28 metals, its plasma frequencies missed the measured ones by 13% in the median and were mostly too high, most of all in the magnets Fe and FeSn, at 1.7 and 2.6 times the measured."}, "notes": ["BoltzTraP2 interpolated the bands from 544 irreducible k-points. The sums over the Fermi surface are at 300 K, without spin–orbit coupling. The plasma frequency is Drude's, unscreened. All electrons are taken to have one mean free path λ, which isn't calculated. Correlations that make electrons heavier are left out."], "structure": {"cell": {"a": 4.899, "c": 10.514}, "sites": [["Ba", "2g", 0, 0.5, 0.2414], ["Pd", "1a", 0, 0, 0], ["Pd", "2g", 0, 0.5, 0.6203], ["Ag", "1b", 0.5, 0.5, 0], ["In", "1c", 0.5, 0.5, 0.5], ["In", "1d", 0, 0, 0.5], ["In", "2g", 0, 0.5, 0.8777]], "relaxed_in": "r²SCAN", "starting_structure": "a calculated one from the Alexandria database"}, "values": {"plasma_frequency_eV": 3.98, "rms_fermi_velocity_1e5_m_per_s": 5.32, "resistivity_times_mean_free_path_1e-16_ohm_m2": 18.0, "lowest_plasma_frequency_eV": 3.33, "highest_plasma_frequency_eV": 4.27, "resistivity_times_mean_free_path_along_best_axis_1e-16_ohm_m2": 15.2, "resistivity_times_mean_free_path_along_worst_axis_1e-16_ohm_m2": 28.7}, "ground_state": {"method": "r²SCAN", "program": "dft", "energy_above_hull_meV_per_atom": 28, "magnetic_order": "none"}, "notes_on_the_results": {"notes": ["The plasma frequency is 4.27 eV in the ab plane and 3.33 along c, with a root mean square of 3.98. On their own k-mesh, these sums have 0.54 states per eV and atom at the Fermi level.", "The resistivity times λ is 15.2 × 10⁻¹⁶ Ω m² in the ab plane and 28.7 along c, with a harmonic mean of 18.0."]}, "run_times": {"this_property": ["r²SCAN single point with band energies (10 atoms, 192 k-points, bands at 40 k-points): 31 s on 4 vCPUs (AMD EPYC).", "r²SCAN single point with band energies, 6 runs (10 atoms, 192 k-points): from 18 s (bands at 92 k-points) to 44 s (bands at 544 k-points) on 16 vCPUs (AMD EPYC), summing to 3.4 min.", "BoltzTraP2, band interpolation and Boltzmann transport, 4 runs (10 atoms, 10 bands): from 5 s (40 irreducible k-points) to 9 s (216 irreducible k-points) on 4 vCPUs (Intel Xeon), summing to 29 s.", "Together these used 59 vCPU-minutes."]}}